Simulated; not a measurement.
{"formula": "Cs3Bi2P3S12", "space_group": "P2_1/c", "property": "effective masses", "method": {"name": "r²SCAN+rVV10 without spin–orbit coupling or phonons, as the bare bands' conductivity masses, averaged over each edge's carriers at 300 K", "program": "The DFT code and BoltzTraP2 26.3.1", "known_error": "Without spin–orbit coupling, masses in compounds of Tl, Pb, Bi, Po or At can be far off, and in our tests on two lead chalcogenides were about four times the measured ones or more."}, "notes": ["A carrier's mass is the harmonic mean over directions.", "The distance to the next band is the least at one k-point, among the states within 0.1 eV of the edge.", "Spin–orbit coupling on its heavy atoms can change the masses markedly.", "Values are capped at 50 mₑ. A heavier mass is only rough, and the interpolation's noise can make it far too light.", "Coordinates of k are in the reciprocal axes of the conventional cell.", "The remaining notes are on the crystal's structure and ground state.", "Without spin–orbit coupling, the gap in r²SCAN+rVV10 of a compound of Pb, Bi or Po can be far wider than the real one, as it is in PbTe and Bi₂Te₃.", "With spin–orbit coupling a gap in r²SCAN+rVV10 is usually too narrow, so it needn't be nearer the real one than the gap without."], "caution": "Some of these results are doubtful; see the notes after them.", "structure": {"cell": {"a": 17.996, "b": 6.786, "c": 18.664, "beta": 97.58}, "sites": [["Cs", "4e", 0.1036, 0.2356, 0.4909], ["Cs", "4e", 0.2349, 0.7155, 0.6325], ["Cs", "4e", 0.376, 0.2505, 0.3103], ["Bi", "4e", 0.07, 0.7006, 0.292], ["Bi", "4e", 0.4018, 0.6861, 0.5083], ["P", "4e", 0.1209, 0.2087, 0.6977], ["P", "4e", 0.2211, 0.7439, 0.9212], ["P", "4e", 0.4625, 0.2561, 0.1075], ["S", "4e", 0.0565, 0.5238, 0.1523], ["S", "4e", 0.0646, 0.0343, 0.1657], ["S", "4e", 0.1101, 0.7384, 0.4398], ["S", "4e", 0.1168, 0.1734, 0.8078], ["S", "4e", 0.2229, 0.2133, 0.6685], ["S", "4e", 0.2181, 0.687, 0.8128], ["S", "4e", 0.2709, 0.0073, 0.9522], ["S", "4e", 0.2779, 0.5285, 0.9791], ["S", "4e", 0.4194, 0.0112, 0.1496], ["S", "4e", 0.4239, -0.0115, 0.6413], ["S", "4e", 0.4217, 0.7487, 0.3684], ["S", "4e", 0.441, 0.2276, 0.9948]], "relaxed_in": "r²SCAN+rVV10", "starting_structure": "a calculated one from the Materials Project"}, "values": {"electron_mass_mₑ": 1.5, "electron_masses_by_direction_mₑ": {"along b": 0.5, "at 3° from the normal to the ab plane": "over 50", "at 3° from a": "over 50"}, "electron_density_of_states_mass_mₑ": 3.8, "effective_density_of_conduction_states_at_300_K_per_cm3": 1.9e+20, "conduction_bottom_at": "zone-boundary point k = (0, 0.5, 0)", "distance_to_the_next_conduction_band_eV": 0.0, "hole_mass_mₑ": 2.8, "hole_masses_by_direction_mₑ": {"along b": 0.95, "at 2° from a": 37, "at 2° from the normal to the ab plane": "over 50"}, "hole_density_of_states_mass_mₑ": 5.4, "effective_density_of_valence_states_at_300_K_per_cm3": 3.1e+20, "valence_top_at": "Γ", "distance_to_the_next_valence_band_eV": 0.0}, "ground_state": {"method": "r²SCAN+rVV10", "program": "dft", "energy_above_hull_meV_per_atom": 0, "magnetic_order": "none"}, "notes_on_the_results": {"notes": ["Electrons, whose edge lies at the zone-boundary point k = (0, 0.5, 0): 0.50 mₑ along b, 74 at 3° from the normal to the ab plane and over 580 at 3° from a, with a harmonic mean of 1.48. Their density-of-states mass, with all bands and valleys, is 3.83 mₑ. Two bands meet at the edge, to within 5 meV.", "Holes, whose edge lies at Γ: 0.95 mₑ along b, 37.1 at 2° from a and 630 at 2° from the normal to the ab plane, with a harmonic mean of 2.77. Their density-of-states mass, with all bands and valleys, is 5.40 mₑ. Two bands meet at the edge, to within 5 meV.", "HSE06 puts the conduction bottom at zone-boundary point k = (0.5, 0.5, 0), so the electrons' masses may differ from these.", "With spin–orbit coupling the valence top is at a point near k = (0.33, 0, −0.33), so the holes' masses may differ from these.", "The remaining notes are on the crystal's structure and ground state.", "The ground state's band edges weren't searched for again with spin–orbit coupling, so its gap with that may be too wide."]}, "run_times": {"this_property": ["r²SCAN+rVV10 single point with band energies, 7 runs (80 atoms, 4 k-points): from 21 s (bands at 2 k-points) to 15 min (bands at 320 k-points) on 16 vCPUs (Intel Xeon), summing to 46 min.", "BoltzTraP2, band interpolation and Boltzmann transport (80 atoms, 22 bands, 395 irreducible k-points): 8 s on 4 vCPUs (Intel Xeon).", "Together these used 12 vCPU-hours."]}}